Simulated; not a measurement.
{"formula": "In3UI2Br6", "space_group": "C2/m", "property": "refractive index and optical absorption", "method": {"name": "r²SCAN+U by independent particles, moved to HSE06's gap, without excitons, local fields, phonons or spin–orbit coupling", "program": "dft", "known_error": "In our test on PbTe, whose gap spin–orbit coupling nearly closes, this method falsely made it a solar cell of 28% efficiency."}, "notes": ["Spin–orbit coupling, which is left out, splits a partly filled f shell, and may change the gap and this spectrum markedly.", "The onsets share the error of HSE06's gap. We have no test on such magnets, and in our tests on four magnetic dioxides of actinides HSE06 missed the measured gap by 0.3 eV on average.", "The remaining notes are on the crystal's structure and ground state.", "The ground state's moments on uranium are the spins alone, without the orbital moments that spin–orbit coupling brings. The real moments on uranium, and their order, may be quite different, or they may vanish.", "The ground state's two gaps alone don't show whether spin–orbit coupling has inverted the bands.", "In our tests on UO₂, CeO₂ and CeF₃, the gap in r²SCAN+U was about 1 to 3 eV too narrow (against the measured gaps in Chen and Kaltsoyannis, J. Phys. Chem. C 126, 11426, 2022; Lukens et al., Chemical Science, 2023; and Itoh et al., Journal of Luminescence, 2009).", "With spin–orbit coupling a gap in r²SCAN+U is usually too narrow, unless the bands are inverted, so it needn't be nearer the real one than the gap without.", "r²SCAN+U can choose the wrong magnetic order, or give one to a crystal that really has none."], "caution": "Some of these results are doubtful; see the notes after them.", "structure": {"cell": {"a": 16.552, "b": 8.344, "c": 6.602, "beta": 93.69}, "sites": [["In", "2a", 0, 0, 0], ["In", "4f", 0.25, 0.25, 0.5], ["U", "2d", 0, 0.5, 0.5], ["I", "4i", 0.1456, 0, 0.8039], ["Br", "4i", 0.3511, 0, 0.2523], ["Br", "8j", 0.0706, 0.2491, 0.2521]], "relaxed_in": "r²SCAN+U (U = 1 eV on uranium)", "starting_structure": "a calculated one from the Alexandria database"}, "values": {"refractive_index_at_long_wavelengths": 2.55, "electronic_permittivity": 6.49, "refractive_index_at_589_nm": 2.02, "refractive_index_at_589_nm_by_polarisation": {"at 18° from c": 1.98, "along b": 1.85, "at 21° from a": 2.32}, "birefringence_at_long_wavelengths": 0.597, "birefringence_at_589_nm": 0.468, "abbe_number": null, "onset_of_direct_absorption_at_1_per_μm_eV": 0.61, "onset_above_band_gap_eV": 0.08, "onset_of_direct_absorption_at_10_per_μm_eV": 1.79, "direct_absorption_at_589_nm_per_μm": 18, "efficiency_of_an_ideal_solar_cell_0.5_μm_thick_by_direct_absorption_percent": 14.4}, "ground_state": {"method": "r²SCAN+U", "program": "dft", "energy_above_hull_meV_per_atom": 87, "magnetic_order": "antiferromagnetic", "kind_of_order_is_decided_in_this_method": false}, "notes_on_the_results": {"notes": ["Spin–orbit coupling takes much of r²SCAN+U's gap, so this spectrum, which lacks it, may be far from the real one.", "Every transition is moved up by 0.36 eV, which makes the least direct gap 0.57 eV, as in HSE06. The band gap in HSE06 is 0.53 eV, and without phonons nothing is absorbed between the two.", "The transition across r²SCAN+U's least direct gap is weak: its Kane energy 2|p|²/m is 0.03 eV, as a mean over polarisations. The first transition at that point whose mean Kane energy is 1 eV or more lies 0.93 eV higher.", "The polarisations' onsets lie close together: their spread, from where one reaches 1 per μm to where all do, is 0.05 eV.", "Up to 8 eV, the mean ε₂, smoothed by 0.1 eV, has peaks of 3.4 at 0.8 eV, 4.2 at 2.0 eV and 5.8 at 5.9 eV.", "Light of 589 nm lies above the direct gap, so the index there is the real part of a complex one, which we haven't tested and which can change fast with the wavelength. The mean index doesn't rise from 656 nm to 486, where it is 2.62 and 1.77, so it has no Abbe number.", "Sunlight (AM1.5G) offers 65.6 mA/cm² above the band gap of 0.53 eV, of which a film 500 nm thick on a mirror, with no reflection at its front, absorbs 58.0. With only the radiative loss of a perfect absorber with that gap, a film's efficiency would be 14.4%. That is as uncertain as the absorption near the edge.", "The shift exceeds the gap that it corrects, so the strength of the absorption near the edge is uncertain. Where that absorption is strong, the index is uncertain too, even at long wavelengths. In a magnet one shift for all transitions is crude, and those within an ion's own shell, which colour many such crystals, are missing. With uranium, spin–orbit coupling could lower the edge by anything from almost nothing to about 1.2 eV, and no value from this spectrum is corrected for that. If p, d or f levels of uranium and I form a band edge, spin–orbit coupling mixes them, which can brighten a weak or forbidden transition, though not one that parity forbids. r²SCAN+U misplaces the f levels of uranium, so the transitions from or to them are unreliable.", "The remaining notes are on the crystal's structure and ground state.", "The magnetic order is undecided, since the lowest states are too close to rank with confidence.", "The gap depends on the order: in r²SCAN+U and on the same k-points, another state, with a net moment of 3.0 μB per formula unit, has a gap that is 0.08 eV narrower."]}, "run_times": {"this_property": ["HSE06 single point with band energies, 3 runs (24 atoms, 8 k-points, spin-polarised): from 20 min (bands at 6 k-points) to 31 min (bands at 7 k-points) on 32 vCPUs (Intel Xeon), summing to 73 min.", "PBEsol+U single point, 2 runs (24 atoms, 4 k-points, spin-polarised): 28 s to 3.9 min each on 4 vCPUs (Intel Xeon).", "PBEsol+U search for the lowest filling of the orbitals (24 atoms, 4 k-points, spin-polarised, light settings): 5.3 min on 4 vCPUs (Intel Xeon).", "r²SCAN+U single point with independent-particle optics, 2 runs (24 atoms, 48 k-points, spin-polarised): 2.9 min (1 k-point for the optics, 57 empty bands) and 87 min (177 empty bands, k·p interpolation between the k-points) on 16 vCPUs (Intel Xeon).", "Together these used 64 vCPU-hours."]}}